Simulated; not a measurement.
{"material": "amorphous Mg₁O₀.₈₆N₀.₁ on Si", "family": "amorphous insulators on silicon, germanium and other cubic channels", "design": {"channel": "Si", "host": "Mg", "guest": null, "share": 0.3, "nitrogen": 0.1}, "what": "one periodic stack of amorphous Mg₁O₀.₈₆N₀.₁ and Si(001), with two interfaces", "formula": "Mg76N8O80Si88", "method": "A stack is periodic, with two abrupt interfaces on Si(001), and has no native oxide, interlayer, hydrogen or fixed charge. The insulator has just enough extra anions to take the electrons of the faces' cut bonds. The insulator was melted and quenched between the faces by the learned potential PET-MAD, with every mass set to 25 u, under restraints that keep the channel whole, its back bonds free of anions, the anions apart and the film unpolarised. Then r²SCAN relaxed it for up to about eight steps at one k-point, with the channel's inner planes held, and lined up the two sides by the potentials at their atoms. The insulator's edges are medians over 6 cells of the glass alone, which PET-MAD quenched and r²SCAN relaxed. They are from PBE0 with 1/ε∞ of exact exchange, in one snapshot of PET-MAD's zero-point and 300 K vibrations. The channel's edges are HSE06's at r²SCAN's lattice, with the valence edge raised as spin–orbit coupling raises r²SCAN's. The code is our DFT code, but for the channel's lattice and spin–orbit shift and the glass's ε∞, which are VASP's.", "check_against_measurements": {"summary": "This method failed its check, against internal photoemission from one group on 12 channels and photoemission from seven groups on silicon. Between channels, a change in the insulator's conduction edge over the channel's valence edge was 0.68 eV off (root mean square), where 0.5 was allowed and predicting no change gives 0.70. A change of insulator was 0.69 eV off for electrons, against 0.64, and 0.87 for holes, against 0.92. Without silica, both were about twice as far off as predicting no change. Against internal photoemission, the conduction edges of insulators other than silica lay 0.5 eV too low on silicon, on average, and 0.5 eV too high on germanium. Barriers for holes were 0.7 eV too high on average, and Al₂O₃'s and HfO₂'s on silicon 0.9 to 2.3 eV too high. Nine of the alloy channels weren't compared, SiGe among them. The channel's gap, which the barrier for electrons subtracts, is unchecked, as are the density, the permittivity and the bonds.", "properties": {}}, "caveats": ["The potential feels no long-range field, and it sets where the ions near the interface end up, and so the interface's dipole. Melting eight pairs again in r²SCAN moved their mean barriers by up to 0.7 eV, and the standard errors leave that out.", "A stack has a gap if r²SCAN gives it over 0.3 eV at its one k-point. The others are averaged in, and the mean is unsound if they are the majority.", "By our own rule, a cell is partly crystallised if its cations' strongest Bragg peak is over half a perfect crystal's. Glassy ones have 0.15 to 0.4 of it, and some lie between.", "The hybrid's gaps of these glasses can miss those of real films by about 2 eV either way. Silica's is 9.9 eV against a measured 8.9 (Afanas'ev and Stesmans, 2000)."], "against_photoemission": "This very pair wasn't compared. In the check's MgO on Si, the insulator's conduction edge over the channel's valence edge is 0.80 eV below one group's measured value, and the barrier for holes is 0.31 eV above what follows from that group's gap of the insulator. Nitrogen moves the valence edge, and this design may miss by another amount.", "this_stack": {"electron_barrier_ev": 1.214, "hole_barrier_ev": 1.856, "r2scan_gap_at_one_k_point_ev": 0.95}, "mean_of_all_stacks": {"electron_barrier_ev": 0.842, "hole_barrier_ev": 2.226, "percent_with_a_gap": 100.0}, "partly_crystallised": false, "strongest_bragg_peak_of_the_cations": 0.284, "mean_atom_of_the_channel_faces": {"bonds_to_insulator_anions": 2.0, "bonds_to_insulator_cations": 0.062, "bonds_along_the_face": 0.0, "share_with_under_four_bonds": 0.0}, "largest_force_left_ev_angstrom": 0.076, "quench_ps": 14.1, "structure_from_learned_potential": {"lattice_angstrom": [[10.88, 0.0, 0.0], [0.0, 10.88, 0.0], [0.0, 0.0, 31.9]], "sites_fractional": [["Si", 0.0242, 0.0275, 0.4265], ["Si", 0.2344, 0.2338, 0.4235], ["Si", 0.9787, 0.487, 0.4308], ["Si", 0.2681, 0.7763, 0.4254], ["Si", 0.4865, 0.9841, 0.4219], ["Si", 0.7737, 0.2782, 0.4304], ["Si", 0.5333, 0.5148, 0.4287], ["Si", 0.7248, 0.721, 0.4287], ["Si", 0.1245, 0.3832, 0.3864], ["Si", 0.3764, 0.1271, 0.3812], ["Si", 0.1227, 0.8782, 0.3834], ["Si", 0.3768, 0.6193, 0.3881], ["Si", 0.6336, 0.3767, 0.3841], ["Si", 0.8733, 0.1295, 0.387], ["Si", 0.6329, 0.8719, 0.3847], ["Si", 0.8699, 0.6217, 0.3848], ["Si", 0.0001, 0.2534, 0.3428], ["Si", 0.2499, 0.9998, 0.3399], ["Si", 0.9976, 0.7482, 0.3425], ["Si", 0.251, 0.5026, 0.3428], ["Si", 0.5045, 0.2536, 0.3415], ["Si", 0.7527, 0.0024, 0.3425], ["Si", 0.4994, 0.7484, 0.3428], ["Si", 0.752, 0.4998, 0.3399], ["Si", 0.125, 0.125, 0.2984], ["Si", 0.375, 0.375, 0.2984], ["Si", 0.125, 0.625, 0.2984], ["Si", 0.375, 0.875, 0.2984], ["Si", 0.625, 0.125, 0.2984], ["Si", 0.875, 0.375, 0.2984], ["Si", 0.625, 0.625, 0.2984], ["Si", 0.875, 0.875, 0.2984], ["Si", 0.0, 0.0, 0.2558], ["Si", 0.25, 0.25, 0.2558], ["Si", 0.0, 0.5, 0.2558], ["Si", 0.25, 0.75, 0.2558], ["Si", 0.5, 0.0, 0.2558], ["Si", 0.75, 0.25, 0.2558], ["Si", 0.5, 0.5, 0.2558], ["Si", 0.75, 0.75, 0.2558], ["Si", 0.125, 0.375, 0.2132], ["Si", 0.375, 0.125, 0.2132], ["Si", 0.125, 0.875, 0.2132], ["Si", 0.375, 0.625, 0.2132], ["Si", 0.625, 0.375, 0.2132], ["Si", 0.875, 0.125, 0.2132], ["Si", 0.625, 0.875, 0.2132], ["Si", 0.875, 0.625, 0.2132], ["Si", 0.0, 0.25, 0.1705], ["Si", 0.25, 0.0, 0.1705], ["Si", 0.0, 0.75, 0.1705], ["Si", 0.25, 0.5, 0.1705], ["Si", 0.5, 0.25, 0.1705], ["Si", 0.75, 0.0, 0.1705], ["Si", 0.5, 0.75, 0.1705], ["Si", 0.75, 0.5, 0.1705], ["Si", 0.125, 0.125, 0.1279], ["Si", 0.375, 0.375, 0.1279], ["Si", 0.125, 0.625, 0.1279], ["Si", 0.375, 0.875, 0.1279], ["Si", 0.625, 0.125, 0.1279], ["Si", 0.875, 0.375, 0.1279], ["Si", 0.625, 0.625, 0.1279], ["Si", 0.875, 0.875, 0.1279], ["Si", 0.9974, 0.9993, 0.086], ["Si", 0.2519, 0.2494, 0.0847], ["Si", 0.9989, 0.4977, 0.0849], ["Si", 0.253, 0.7522, 0.0868], ["Si", 0.5007, 0.9999, 0.0827], ["Si", 0.7511, 0.2526, 0.085], ["Si", 0.5031, 0.4988, 0.0849], ["Si", 0.7489, 0.756, 0.0843], ["Si", 0.1262, 0.3724, 0.0422], ["Si", 0.3774, 0.1301, 0.0394], ["Si", 0.1294, 0.8786, 0.0453], ["Si", 0.3822, 0.6331, 0.0447], ["Si", 0.6323, 0.3799, 0.0406], ["Si", 0.8771, 0.1272, 0.0433], ["Si", 0.6326, 0.8833, 0.0376], ["Si", 0.8788, 0.632, 0.0436], ["Si", 0.0181, 0.2281, 0.9999], ["Si", 0.2248, 0.0209, 0.0007], ["Si", 0.0334, 0.7308, 0.0039], ["Si", 0.2416, 0.5206, 0.0065], ["Si", 0.525, 0.2402, 0.998], ["Si", 0.7437, 0.034, 0.9945], ["Si", 0.5183, 0.7366, 0.9985], ["Si", 0.7363, 0.5332, 0.0004], ["Mg", 0.7908, 0.5236, 0.6862], ["Mg", 0.4102, 0.7172, 0.8868], ["O", 0.609, 0.7394, 0.6095], ["O", 0.5203, 0.2305, 0.5289], ["Mg", 0.6231, 0.1344, 0.6378], ["N", 0.2575, 0.4018, 0.8757], ["O", 0.5492, 0.0241, 0.9036], ["Mg", 0.5301, 0.8893, 0.6397], ["N", 0.2765, 0.0137, 0.5279], ["Mg", 0.3171, 0.8688, 0.703], ["Mg", 0.142, 0.2616, 0.7284], ["N", 0.7678, 0.748, 0.8869], ["O", 0.4961, 0.4451, 0.4731], ["O", 0.7902, 0.7363, 0.5523], ["Mg", 0.1255, 0.6608, 0.8519], ["Mg", 0.9052, 0.8643, 0.8557], ["O", 0.4758, 0.2822, 0.6336], ["Mg", 0.8583, 0.0272, 0.6429], ["Mg", 0.044, 0.4578, 0.6956], ["O", 0.0832, 0.0246, 0.7851], ["Mg", 0.7068, 0.9308, 0.8987], ["Mg", 0.9523, 0.0978, 0.9171], ["O", 0.7343, 0.2424, 0.7955], ["Mg", 0.8815, 0.3913, 0.9207], ["Mg", 0.3822, 0.1407, 0.4969], ["O", 0.999, 0.0776, 0.6745], ["O", 0.2849, 0.8619, 0.7646], ["O", 0.1258, 0.5961, 0.6626], ["Mg", 0.4899, 0.0904, 0.7263], ["O", 0.3087, 0.562, 0.5235], ["Mg", 0.6908, 0.9014, 0.7161], ["O", 0.3828, 0.8766, 0.4344], ["Mg", 0.8642, 0.8961, 0.5016], ["Mg", 0.3324, 0.2455, 0.858], ["Mg", 0.4463, 0.6886, 0.5834], ["N", 0.5092, 0.5536, 0.8834], ["O", 0.7085, 0.697, 0.7012], ["Mg", 0.2431, 0.4773, 0.5757], ["Mg", 0.8857, 0.6541, 0.5079], ["Mg", 0.7224, 0.0095, 0.7956], ["Mg", 0.9679, 0.0302, 0.7336], ["O", 0.1612, 0.3267, 0.6664], ["Mg", 0.5867, 0.3588, 0.6839], ["Mg", 0.3029, 0.218, 0.6595], ["Mg", 0.1772, 0.5329, 0.9191], ["Mg", 0.0747, 0.3776, 0.8587], ["O", 0.2712, 0.9526, 0.9578], ["O", 0.231, 0.6082, 0.8063], ["Mg", 0.3438, 0.9704, 0.5862], ["O", 0.7903, 0.035, 0.7403], ["O", 0.3436, 0.6875, 0.6992], ["Mg", 0.4311, 0.2011, 0.5814], ["O", 0.9166, 0.7134, 0.6335], ["O", 0.6176, 0.1863, 0.698], ["Mg", 0.3869, 0.8833, 0.4984], ["O", 0.001, 0.2095, 0.8681], ["Mg", 0.4902, 0.6147, 0.5045], ["O", 0.7103, 0.9373, 0.6545], ["Mg", 0.3671, 0.3608, 0.7444], ["O", 0.0216, 0.7783, 0.5267], ["Mg", 0.3656, 0.4982, 0.8337], ["O", 0.0056, 0.2334, 0.5507], ["Mg", 0.5053, 0.8486, 0.7787], ["O", 0.9671, 0.9755, 0.5953], ["Mg", 0.0919, 0.5299, 0.7745], ["Mg", 0.1432, 0.8529, 0.9237], ["O", 0.6254, 0.1292, 0.9852], ["O", 0.5003, 0.913, 0.7074], ["O", 0.9708, 0.836, 0.7321], ["Mg", 0.1028, 0.072, 0.8446], ["O", 0.6997, 0.8279, 0.7814], ["O", 0.9922, 0.7395, 0.8197], ["Mg", 0.6037, 0.2003, 0.9101], ["O", 0.7461, 0.3078, 0.8902], ["O", 0.5475, 0.5198, 0.5555], ["N", 0.6164, 0.6307, 0.4507], ["O", 0.041, 0.9553, 0.8878], ["O", 0.511, 0.0287, 0.4709], ["Mg", 0.2591, 0.7127, 0.6438], ["Mg", 0.9814, 0.2547, 0.6638], ["O", 0.4941, 0.7811, 0.5309], ["Mg", 0.8817, 0.111, 0.5637], ["Mg", 0.6281, 0.4196, 0.8571], ["O", 0.1324, 0.6195, 0.993], ["O", 0.2958, 0.2715, 0.4677], ["Mg", 0.6429, 0.6353, 0.9197], ["O", 0.9512, 0.2604, 0.9563], ["Mg", 0.4976, 0.4508, 0.6111], ["Mg", 0.1315, 0.9112, 0.5053], ["O", 0.9171, 0.4295, 0.6477], ["O", 0.0732, 0.5288, 0.5629], ["O", 0.3718, 0.8218, 0.6165], ["O", 0.2969, 0.4791, 0.9623], ["Mg", 0.8402, 0.7223, 0.7519], ["O", 0.715, 0.2488, 0.476], ["Mg", 0.0312, 0.7466, 0.6831], ["O", 0.9811, 0.4466, 0.8116], ["O", 0.1682, 0.8577, 0.667], ["Mg", 0.6477, 0.852, 0.556], ["O", 0.5103, 0.2543, 0.8617], ["O", 0.9394, 0.5703, 0.733], ["O", 0.4832, 0.7819, 0.9507], ["O", 0.2258, 0.7695, 0.475], ["O", 0.4693, 0.3914, 0.7938], ["Mg", 0.6314, 0.3803, 0.5164], ["O", 0.1329, 0.1283, 0.4349], ["O", 0.7906, 0.5217, 0.9527], ["N", 0.955, 0.2862, 0.7275], ["O", 0.4905, 0.2891, 0.9517], ["O", 0.7519, 0.0011, 0.5334], ["Mg", 0.1116, 1.0, 0.6365], ["N", 0.3188, 0.1756, 0.7298], ["O", 0.816, 0.7685, 0.4655], ["O", 0.5113, 0.0365, 0.6017], ["Mg", 0.8866, 0.5777, 0.8411], ["O", 0.0085, 0.5396, 0.4789], ["Mg", 0.6394, 0.1124, 0.5046], ["Mg", 0.9408, 0.8045, 0.5807], ["Mg", 0.2656, 0.0467, 0.7768], ["O", 0.8851, 0.3739, 0.4437], ["O", 0.9922, 0.9838, 0.4738], ["O", 0.7984, 0.0197, 0.8525], ["Mg", 0.7705, 0.2139, 0.7329], ["Mg", 0.5569, 0.2303, 0.803], ["O", 0.6212, 0.6285, 0.9866], ["Mg", 0.3253, 0.6778, 0.7611], ["Mg", 0.1743, 0.1727, 0.5589], ["Mg", 0.8624, 0.4097, 0.7663], ["Mg", 0.1452, 0.6354, 0.5122], ["Mg", 0.6997, 0.5916, 0.5779], ["Mg", 0.4607, 0.0065, 0.848], ["O", 0.504, 0.6613, 0.7688], ["O", 0.2903, 0.0821, 0.8395], ["Mg", 0.5984, 0.5016, 0.7702], ["Mg", 0.7941, 0.3641, 0.6077], ["O", 0.1168, 0.1179, 0.9856], ["O", 0.6675, 0.4704, 0.6363], ["O", 0.7212, 0.5404, 0.8162], ["Mg", 0.7495, 0.7624, 0.6456], ["Mg", 0.9007, 0.6643, 0.9244], ["Mg", 0.2853, 0.5061, 0.6798], ["Mg", 0.971, 0.4, 0.5328], ["O", 0.8028, 0.0112, 0.9484], ["Mg", 0.8311, 0.2076, 0.8451], ["O", 0.7978, 0.4468, 0.5505], ["Mg", 0.0922, 0.8443, 0.7774], ["Mg", 0.0057, 0.5593, 0.6181], ["O", 0.2041, 0.4447, 0.737], ["O", 0.2947, 0.3113, 0.559], ["O", 0.0002, 0.7825, 0.9578], ["O", 0.4882, 0.8258, 0.8435], ["Mg", 0.4087, 0.4217, 0.9181], ["Mg", 0.4442, 0.9552, 0.9444], ["Mg", 0.642, 0.7104, 0.8314], ["N", 0.0009, 0.5327, 0.8943], ["O", 0.7071, 0.4219, 0.7286], ["Mg", 0.5207, 0.6441, 0.7052], ["O", 0.5318, 0.0478, 0.7899], ["O", 0.2303, 0.7114, 0.8986], ["O", 0.2476, 0.1026, 0.6145], ["Mg", 0.3563, 0.3926, 0.5069], ["O", 0.3493, 0.5565, 0.6185], ["O", 0.7929, 0.1835, 0.6164], ["O", 0.4551, 0.4646, 0.7032]]}, "structure_after_r2scan": {"lattice_angstrom": [[10.88, 0.0, 0.0], [0.0, 10.88, 0.0], [0.0, 0.0, 31.9]], "sites_fractional": [["Si", 0.0264, 0.0253, 0.4251], ["Si", 0.2349, 0.2331, 0.4224], ["Si", 0.9755, 0.4842, 0.4287], ["Si", 0.2671, 0.7714, 0.4246], ["Si", 0.4817, 0.982, 0.4212], ["Si", 0.7714, 0.2734, 0.4291], ["Si", 0.533, 0.5112, 0.4279], ["Si", 0.7232, 0.7213, 0.4273], ["Si", 0.1241, 0.3824, 0.3858], ["Si", 0.3751, 0.1262, 0.3805], ["Si", 0.1232, 0.8754, 0.3828], ["Si", 0.3763, 0.6155, 0.3878], ["Si", 0.6322, 0.3735, 0.3835], ["Si", 0.8729, 0.1258, 0.3866], ["Si", 0.6304, 0.8726, 0.3844], ["Si", 0.8682, 0.6213, 0.3839], ["Si", 0.9992, 0.2519, 0.3426], ["Si", 0.2492, 0.9984, 0.3395], ["Si", 0.9968, 0.7471, 0.3418], ["Si", 0.2503, 0.5016, 0.342], ["Si", 0.5036, 0.2521, 0.3408], ["Si", 0.7513, 0.001, 0.3419], ["Si", 0.498, 0.7473, 0.3427], ["Si", 0.7507, 0.4982, 0.3396], ["Si", 0.125, 0.125, 0.2984], ["Si", 0.375, 0.375, 0.2984], ["Si", 0.125, 0.625, 0.2984], ["Si", 0.375, 0.875, 0.2984], ["Si", 0.625, 0.125, 0.2984], ["Si", 0.875, 0.375, 0.2984], ["Si", 0.625, 0.625, 0.2984], ["Si", 0.875, 0.875, 0.2984], ["Si", 0.0, 0.0, 0.2558], ["Si", 0.25, 0.25, 0.2558], ["Si", 0.0, 0.5, 0.2558], ["Si", 0.25, 0.75, 0.2558], ["Si", 0.5, 0.0, 0.2558], ["Si", 0.75, 0.25, 0.2558], ["Si", 0.5, 0.5, 0.2558], ["Si", 0.75, 0.75, 0.2558], ["Si", 0.125, 0.375, 0.2132], ["Si", 0.375, 0.125, 0.2132], ["Si", 0.125, 0.875, 0.2132], ["Si", 0.375, 0.625, 0.2132], ["Si", 0.625, 0.375, 0.2132], ["Si", 0.875, 0.125, 0.2132], ["Si", 0.625, 0.875, 0.2132], ["Si", 0.875, 0.625, 0.2132], ["Si", 0.0, 0.25, 0.1705], ["Si", 0.25, 0.0, 0.1705], ["Si", 0.0, 0.75, 0.1705], ["Si", 0.25, 0.5, 0.1705], ["Si", 0.5, 0.25, 0.1705], ["Si", 0.75, 0.0, 0.1705], ["Si", 0.5, 0.75, 0.1705], ["Si", 0.75, 0.5, 0.1705], ["Si", 0.125, 0.125, 0.1279], ["Si", 0.375, 0.375, 0.1279], ["Si", 0.125, 0.625, 0.1279], ["Si", 0.375, 0.875, 0.1279], ["Si", 0.625, 0.125, 0.1279], ["Si", 0.875, 0.375, 0.1279], ["Si", 0.625, 0.625, 0.1279], ["Si", 0.875, 0.875, 0.1279], ["Si", 0.9965, 0.9995, 0.0861], ["Si", 0.2504, 0.249, 0.0842], ["Si", 0.9982, 0.4972, 0.085], ["Si", 0.2513, 0.7528, 0.0867], ["Si", 0.4992, 0.0, 0.0828], ["Si", 0.75, 0.2522, 0.0851], ["Si", 0.5015, 0.4992, 0.0853], ["Si", 0.7474, 0.7558, 0.0842], ["Si", 0.1217, 0.3703, 0.0417], ["Si", 0.374, 0.1261, 0.0387], ["Si", 0.1244, 0.8759, 0.045], ["Si", 0.3775, 0.6298, 0.045], ["Si", 0.6275, 0.3773, 0.0411], ["Si", 0.8734, 0.1246, 0.0433], ["Si", 0.6275, 0.8812, 0.0372], ["Si", 0.8744, 0.6285, 0.0436], ["Si", 0.0129, 0.2245, 0.9994], ["Si", 0.2187, 0.0167, 0.9999], ["Si", 0.027, 0.7276, 0.0036], ["Si", 0.2362, 0.519, 0.0064], ["Si", 0.5213, 0.2379, 0.998], ["Si", 0.7387, 0.0315, 0.9948], ["Si", 0.5125, 0.7312, 0.9989], ["Si", 0.7301, 0.529, 0.0009], ["Mg", 0.7842, 0.511, 0.6876], ["Mg", 0.3998, 0.7078, 0.8889], ["O", 0.6046, 0.7268, 0.6081], ["O", 0.5176, 0.2228, 0.5291], ["Mg", 0.6142, 0.1163, 0.6406], ["N", 0.2473, 0.3927, 0.8759], ["O", 0.5398, 0.0133, 0.906], ["Mg", 0.5207, 0.8743, 0.6387], ["N", 0.2738, 0.0043, 0.5276], ["Mg", 0.3071, 0.8553, 0.7036], ["Mg", 0.1337, 0.2467, 0.7291], ["N", 0.7572, 0.7359, 0.8874], ["O", 0.4968, 0.4414, 0.4723], ["O", 0.7874, 0.7138, 0.5509], ["Mg", 0.1122, 0.6478, 0.8519], ["Mg", 0.8928, 0.8529, 0.8559], ["O", 0.4672, 0.272, 0.6346], ["Mg", 0.8491, 0.0103, 0.6453], ["Mg", 0.0375, 0.4417, 0.6956], ["O", 0.0748, 0.0112, 0.7856], ["Mg", 0.6962, 0.9182, 0.9001], ["Mg", 0.9425, 0.0875, 0.9173], ["O", 0.7212, 0.2165, 0.7961], ["Mg", 0.8705, 0.3825, 0.9209], ["Mg", 0.376, 0.1354, 0.4983], ["O", 0.9917, 0.0614, 0.6753], ["O", 0.2765, 0.8493, 0.7652], ["O", 0.1195, 0.5798, 0.6623], ["Mg", 0.4796, 0.0751, 0.7273], ["O", 0.3048, 0.5525, 0.5241], ["Mg", 0.6785, 0.8844, 0.7172], ["O", 0.3802, 0.8726, 0.4335], ["Mg", 0.8669, 0.8956, 0.5006], ["Mg", 0.3223, 0.2345, 0.86], ["Mg", 0.4409, 0.6744, 0.5822], ["N", 0.4993, 0.5446, 0.8831], ["O", 0.6988, 0.6843, 0.7024], ["Mg", 0.2368, 0.4633, 0.5757], ["Mg", 0.8854, 0.6524, 0.5044], ["Mg", 0.7117, 0.0002, 0.796], ["Mg", 0.9589, 0.0169, 0.7345], ["O", 0.1523, 0.3103, 0.6667], ["Mg", 0.578, 0.3457, 0.6856], ["Mg", 0.2947, 0.2021, 0.6606], ["Mg", 0.1662, 0.5242, 0.9193], ["Mg", 0.0636, 0.3664, 0.8593], ["O", 0.2606, 0.9485, 0.9563], ["O", 0.2191, 0.5974, 0.8062], ["Mg", 0.3352, 0.9599, 0.5868], ["O", 0.7809, 0.0179, 0.74], ["O", 0.3355, 0.6742, 0.6994], ["Mg", 0.4292, 0.1915, 0.582], ["O", 0.9065, 0.6958, 0.6337], ["O", 0.6068, 0.1727, 0.6996], ["Mg", 0.3866, 0.8769, 0.4984], ["O", 0.99, 0.198, 0.8679], ["Mg", 0.4884, 0.6063, 0.504], ["O", 0.6995, 0.9225, 0.6552], ["Mg", 0.3586, 0.3466, 0.7461], ["O", 0.0183, 0.7717, 0.526], ["Mg", 0.3562, 0.49, 0.8342], ["O", 0.9986, 0.2152, 0.5525], ["Mg", 0.4943, 0.836, 0.7818], ["O", 0.9546, 0.9574, 0.5965], ["Mg", 0.0835, 0.5161, 0.7745], ["Mg", 0.134, 0.8443, 0.9233], ["O", 0.6269, 0.1329, 0.984], ["O", 0.4893, 0.8998, 0.7063], ["O", 0.9647, 0.8216, 0.7323], ["Mg", 0.0922, 0.061, 0.8447], ["O", 0.6894, 0.815, 0.7829], ["O", 0.9781, 0.7279, 0.8194], ["Mg", 0.5957, 0.19, 0.9115], ["O", 0.7358, 0.2983, 0.8902], ["O", 0.5421, 0.5091, 0.5555], ["N", 0.6157, 0.6284, 0.4482], ["O", 0.0297, 0.9445, 0.8876], ["O", 0.5066, 0.0257, 0.4701], ["Mg", 0.2531, 0.698, 0.6435], ["Mg", 0.9745, 0.238, 0.6648], ["O", 0.4927, 0.7704, 0.5292], ["Mg", 0.8724, 0.0964, 0.5668], ["Mg", 0.6144, 0.4069, 0.8574], ["O", 0.1279, 0.6186, 0.9923], ["O", 0.2983, 0.2677, 0.4664], ["Mg", 0.6347, 0.6216, 0.9198], ["O", 0.9444, 0.2531, 0.9557], ["Mg", 0.4919, 0.4401, 0.6125], ["Mg", 0.1309, 0.9017, 0.5051], ["O", 0.9097, 0.4132, 0.6479], ["O", 0.0652, 0.5144, 0.5627], ["O", 0.3633, 0.8067, 0.6141], ["O", 0.2896, 0.4768, 0.962], ["Mg", 0.8345, 0.7113, 0.7541], ["O", 0.7128, 0.2401, 0.4744], ["Mg", 0.0237, 0.729, 0.6838], ["O", 0.9712, 0.4367, 0.8117], ["O", 0.1602, 0.8402, 0.6666], ["Mg", 0.6479, 0.8324, 0.5544], ["O", 0.5002, 0.2368, 0.8626], ["O", 0.9324, 0.5575, 0.7323], ["O", 0.471, 0.7725, 0.9514], ["O", 0.2238, 0.7607, 0.4739], ["O", 0.4622, 0.3786, 0.7954], ["Mg", 0.6296, 0.3698, 0.5174], ["O", 0.1313, 0.1294, 0.4333], ["O", 0.7812, 0.5126, 0.9529], ["N", 0.9463, 0.2697, 0.7279], ["O", 0.4838, 0.2861, 0.9519], ["O", 0.7473, 0.9895, 0.5328], ["Mg", 0.1017, 0.9827, 0.6372], ["N", 0.31, 0.1612, 0.7304], ["O", 0.8128, 0.7707, 0.4642], ["O", 0.5008, 0.0267, 0.6029], ["Mg", 0.8743, 0.5647, 0.8418], ["O", 0.0071, 0.5398, 0.4758], ["Mg", 0.6363, 0.1046, 0.5045], ["Mg", 0.9338, 0.7866, 0.5808], ["Mg", 0.2578, 0.0342, 0.7779], ["O", 0.8806, 0.3723, 0.4412], ["O", 0.9962, 0.9779, 0.472], ["O", 0.7861, 0.0071, 0.8536], ["Mg", 0.7614, 0.1979, 0.734], ["Mg", 0.545, 0.2142, 0.804], ["O", 0.6164, 0.625, 0.9865], ["Mg", 0.3156, 0.6659, 0.7615], ["Mg", 0.1685, 0.1594, 0.5607], ["Mg", 0.8582, 0.3956, 0.7657], ["Mg", 0.1424, 0.6251, 0.5116], ["Mg", 0.6965, 0.5745, 0.579], ["Mg", 0.4506, 0.9968, 0.8502], ["O", 0.4931, 0.6487, 0.7705], ["O", 0.2796, 0.0724, 0.8403], ["Mg", 0.5901, 0.4891, 0.7711], ["Mg", 0.7822, 0.3467, 0.6108], ["O", 0.1129, 0.116, 0.9851], ["O", 0.6602, 0.4593, 0.6376], ["O", 0.7094, 0.5272, 0.8174], ["Mg", 0.74, 0.7476, 0.6468], ["Mg", 0.8912, 0.6551, 0.925], ["Mg", 0.279, 0.4922, 0.6808], ["Mg", 0.9605, 0.3819, 0.5374], ["O", 0.7958, 0.003, 0.9487], ["Mg", 0.819, 0.194, 0.846], ["O", 0.7865, 0.4204, 0.5528], ["Mg", 0.0838, 0.8318, 0.7782], ["Mg", 0.9986, 0.5429, 0.6187], ["O", 0.1955, 0.4296, 0.7375], ["O", 0.2899, 0.2971, 0.5577], ["O", 0.9908, 0.7759, 0.9573], ["O", 0.478, 0.816, 0.8457], ["Mg", 0.399, 0.416, 0.9186], ["Mg", 0.4359, 0.9466, 0.9471], ["Mg", 0.6307, 0.6974, 0.8332], ["N", 0.99, 0.5227, 0.8943], ["O", 0.7005, 0.4081, 0.7298], ["Mg", 0.5116, 0.6323, 0.7071], ["O", 0.518, 0.0319, 0.7906], ["O", 0.2185, 0.7017, 0.898], ["O", 0.2357, 0.0875, 0.6154], ["Mg", 0.3586, 0.385, 0.5076], ["O", 0.3431, 0.5429, 0.6185], ["O", 0.7834, 0.1667, 0.6185], ["O", 0.4477, 0.4518, 0.7052]]}, "definitions": "The barrier for holes is the channel's valence edge less the insulator's, and that for electrons is the insulator's conduction edge less the channel's. By our own rule, the glass's valence edge passes over one filled level for every 20 anions, which in oxides usually puts it 0.2 to 0.7 eV under the highest, and with nitrogen can put it further. Its conduction edge passes over up to as many empty levels that are spread over fewer than ten atoms.", "run_times": ["r²SCAN and HSE06 on the channel's crystal in our DFT code (8 atoms): 26 s on 16 vCPUs (Intel Xeon).", "melt, quench and vibrations of the glass with PET-MAD, 6 runs (133 atoms): 2,557 to 3,021 s each on 4 vCPUs (AMD EPYC).", "r²SCAN relaxation of the glass in our DFT code, 6 runs (133 atoms): 213 to 528 s each on 16 vCPUs (AMD EPYC).", "levels of the glass in our DFT code, once with HSE06 and twice with dielectric-dependent PBE0, 6 runs (133 atoms): 305 to 602 s each on 16 vCPUs (AMD EPYC).", "melt and quench of the insulator on the channel with PET-MAD, 10 runs (252 atoms): 583 to 1,284 s each on 16 vCPUs (AMD EPYC, Intel Xeon).", "r²SCAN relaxation of the stack in our DFT code, 10 runs (252 atoms): 87 to 250 s each on 16 vCPUs (AMD EPYC, Intel Xeon)."]}